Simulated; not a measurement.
{"formula": "HgZn2S3", "space_group": "Fdd2", "property": "point defect", "of": {"defect": "F on S's site", "site": ["S", "16b", 0.0161, 0.4207, 0.6224]}, "method": {"name": "r²SCAN supercell at one k-point, searched from several starting structures in PBEsol, corrected for its size, and set against HSE06's band edges", "program": "VASP 6.6.1, with our DFT code for the band edges and the permittivity, and pydefect 0.10.1 for the correction"}, "notes": ["Only the nearest neighbours are listed, so longer bonds may be left out.", "The remaining notes are on the crystal's structure and ground state.", "The gap in r²SCAN is typically 20 to 30% too narrow, by our tests."], "structure": {"cell": {"a": 7.88, "b": 23.652, "c": 11.056}, "sites": [["Hg", "16b", 0.0033, 0.1707, 0], ["Zn", "8a", 0, 0, 0.4993], ["Zn", "8a", 0, 0, 0.9994], ["Zn", "16b", 0.0003, 0.165, 0.4996], ["S", "16b", 0.0012, 0.2584, 0.1338], ["S", "16b", 0.0161, 0.4207, 0.6224], ["S", "16b", 0.0174, 0.0824, 0.617]], "relaxed_in": "r²SCAN", "starting_structure": "a calculated one from the Alexandria database"}, "values": {"host_band_gap_eV": 2.11, "stable_charges": [1, -1], "transition_levels": [{"charges": "+1/-1", "above_valence_band_eV": 1.51, "below_conduction_band_eV": 0.6}], "formation_energy_with_fermi_level_at_valence_band_top_eV": {"+1": -0.44, "0": 1.45, "-1": 2.57}, "formation_energy_with_fermi_level_in_mid_gap_eV": 0.61, "growth_for_these_energies": {"favours_the_defect": "most", "chemical_potentials_from_elements_at_0_K_eV": {"F": -3.15, "S": -0.48}, "in_equilibrium_with": ["the phases into which the crystal would decompose, in its place", "elemental Hg", "solid HgS from the Materials Project", "solid ZnS from the Materials Project", "solid ZnF₂ from the Materials Project"]}, "capture_of_a_carrier": {"charge_before": -1, "captures": "hole", "zero_phonon_line_eV": 1.13, "relaxation_energy_eV": 0.5, "mean_phonon_energy_meV": 19, "huang_rhys_factor": 26.1, "classical_barrier_to_nonradiative_capture_eV": 0.2, "emission_peak_if_radiative_eV": 0.63, "emission_width_at_300_K_eV": 0.39}}, "ground_state": {"method": "r²SCAN", "program": "our DFT code", "energy_above_hull_meV_per_atom": 21, "magnetic_order": "none"}, "notes_on_the_results": {"notes": ["Charges from +1 to −1 were calculated, in a supercell of 72 atoms whose images lie 11.1 Å apart. There, at one mean-value k-point, away from Γ, VASP relaxed 14 defect structures with PBEsol, and then, with r²SCAN, the best at each charge that the defect held. A relaxation stops, often at its first step in the second functional, once it is predicted to gain under 4 meV more in the first or 8 meV in the second, and that gain is counted. One that runs out of steps may have up to 50 meV left. The size correction (after Kumagai and Oba) uses a static permittivity of 11.5 to 12.2 by axis. Of three sites it is on the one that is lowest at a charge of +1, by 0.23 and 0.45 eV in PBEsol. Its other charges were started only there, and on another site its levels may differ.", "Aligned by the mean electrostatic potential, HSE06's valence-band top lies 0.41 eV below r²SCAN's, and its conduction-band bottom 0.23 eV above r²SCAN's, whose gap is 1.47 eV with the supercell's settings. These values leave out spin–orbit coupling, which hardly changes the ground state's gap. Unless it is said below, a deep level stays put while those edges move, so its depth changes by that edge's shift.", "The level (+1/−1) takes more than one electron at once (negative U), and there the charge 0 lies 0.38 eV higher.", "At a charge of +1, it has 2 Zn at 2.03 Å, where S had 2 Zn at 2.32 Å and 2 Hg at 2.55 Å (of which 2 Hg are now 3.12 to 3.34 Å away), and lies 0.4 Å off the site. At a charge of −1, it has 2 Zn at 1.99 Å, where S had 2 Zn at 2.32 Å and 2 Hg at 2.55 Å (of which 2 Hg are now 2.87 to 2.94 Å away), and lies 1.2 Å off the site, and 2 Hg atoms have moved 0.7 Å towards the defect's site.", "These energies put the crystal 21 meV per atom above its competing phases of other formulas, which is within the functional's error, so it is taken as level with them, which narrows the chemical potentials' range or fixes them.", "At a charge of −1 the defect can capture a hole from the valence-band top, which frees 1.13 eV. The atoms then move, by 6.9 amu^½ Å in mass-weighted distance, and give 0.50 eV to phonons, so the emission peaks at 0.63 eV. Of that relaxation, 0.10 eV is the correction for the cell's size, mostly for the ions' polarisation beyond it. The motion and its forces are only those within the cell. By the forces that set off that motion, the phonons' mean energy is 19 meV, and so the Huang–Rhys factor is 26. That makes the band 0.23 eV wide at half its height in the cold, and 0.39 eV at 300 K. The two states' parabolas cross 0.20 eV up, which is the classical barrier to capture without light. Any error in HSE06's gap passes into these energies. This capture is at the level (0/−1), 1.13 eV above the valence-band top and 0.98 eV below the conduction-band bottom. That isn't among the levels above, since the state at a charge of 0 misses being stable by 0.38 eV where it comes nearest. In that state, with one unpaired electron and 68% of the atoms' spin on two Hg and three S, it has 2 Zn at 2.04 Å and 1 Hg at 2.73 Å, where S had 2 Zn at 2.32 Å and 2 Hg at 2.55 Å (of which 1 Hg is now 2.82 Å away), and lies 0.7 Å off the site. Stiff modes rule the phonons' mean energy, so the Huang–Rhys factor is a lower bound. In our tests in GaN, this method's emission peaks were 0.15 to 0.9 eV too low.", "F₂ is taken as no richer than at 1000 K and 1 bar, and all else is at 0 K. With the Fermi level less than 0.44 eV above the valence-band top its energy is below zero, so it would form until it had pushed the Fermi level back."], "on_the_method": {"known_error": "Twenty donors' levels were 0.15 eV from measured ones on average, but the seven deeper than 0.1 eV were 0.4 off and the worst 1.4; formation energies were 0.5 eV off for Schottky and Frenkel pairs, nearly all in halides, and a like calculation of neutral oxygen vacancies was 0.8 eV off."}}, "run_times": {"this_property": ["Our DFT code, r²SCAN single point (24 atoms, 25 k-points): 24 s on 4 vCPUs (AMD EPYC).", "Our DFT code, HSE06 single point (24 atoms, 32 k-points): 2.3 min on 32 vCPUs (AMD EPYC).", "Our DFT code, r²SCAN single point with band energies (24 atoms, 48 k-points, bands at 4 k-points): 37 s on 4 vCPUs (AMD EPYC).", "Our DFT code, r²SCAN DFPT Γ-point phonons, permittivity and Born charges with their ground state (24 atoms, 48 k-points, further k-points of its own for the field's response): 6.1 min on 16 vCPUs (AMD EPYC).", "pydefect, finite-size charge corrections, 14 runs: 2 to 4 s each on 4 vCPUs, summing to 33 s.", "Its runs, timed or not, include those on the perfect crystal, and any on an element, but not those behind its hull of competing phases."]}}